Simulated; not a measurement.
{"formula": "Ge3As2Te6", "space_group": "R-3m", "property": "vacancy", "of": {"defect": "As vacancy", "charge": 0}, "method": {"name": "r²SCAN+rVV10 supercell, relaxed in a fixed cell", "program": "dft", "known_error": "In 25 pure metals the vacancy's energy was 0.3 eV from the measured one on average and up to 1.1 eV off, and five vacancies other than O's in compounds with a gap were 0.2 to 1.1 eV too low; no alloy or metallic compound was checked, and of magnetic compounds only two oxides, whose O vacancies were 0.3 and 0.9 eV too high."}, "notes": ["Only the neutral defect was calculated, though in a crystal with a gap a charged one may cost less.", "The values leave out spin–orbit coupling.", "The remaining notes are on the crystal's structure and ground state.", "The ground state's two gaps alone don't show whether spin–orbit coupling has inverted the bands.", "With spin–orbit coupling a gap in r²SCAN+rVV10 is usually too narrow, unless the bands are inverted, so it needn't be nearer the real one than the gap without."], "caution": "The crystal's structure or ground state is in some doubt; see the notes after the results.", "structure": {"cell": {"a": 4.131, "c": 60.477}, "sites": [["Ge", "3a", 0, 0, 0], ["Ge", "6c", 0, 0, 0.2754], ["As", "6c", 0, 0, 0.4499], ["Te", "6c", 0, 0, 0.086], ["Te", "6c", 0, 0, 0.1914], ["Te", "6c", 0, 0, 0.362]], "relaxed_in": "r²SCAN+rVV10", "starting_structure": "a calculated one from the Materials Project"}, "values": {"formation_energy_with_its_atom_put_in_its_element_eV": null, "element_as": null, "change_of_net_moment_muB": null}, "ground_state": {"method": "r²SCAN+rVV10", "program": "dft", "energy_above_hull_meV_per_atom": 34, "magnetic_order": "none"}, "notes_on_the_results": {"notes": ["Its energy isn't settled. The crystal itself has a lower form, into which the defect lets it relax. With the atom put back, the supercell of 77 atoms relaxes to 6 meV per atom under the crystal, or 0.44 eV in all. There As has moved furthest, by 0.24 Å, and to within 0.1 Å the space group is Cm. The electrons or holes that it frees crowd the bands of so small a supercell, which can make its energy far too high. In a supercell of 77 atoms that repeats every 10.9 Å, the calculation gave −0.08 eV for the vacancy, against grey As (space group R-3m). That is after 0.53 eV was taken off, by an estimate, for electrons or holes that crowd the bands. The vacancy is set against the supercell relaxed without it, which lies 0.44 eV under the undistorted crystal. A lone vacancy's energy in this crystal may be very different, so nothing here counts as a value. A learned potential (PET-OMat) gave DFT its first guess.", "The remaining notes are on the crystal's structure and ground state.", "In r²SCAN+rVV10, a gap as narrow as this crystal's is often half the real one, or less."]}, "run_times": {"this_property": ["The learned potential PET-OMat, relaxations of a supercell with a vacancy (76 atoms, 1 defect position): 36 s on 16 vCPUs (AMD EPYC).", "r²SCAN+rVV10 relaxation in a fixed cell, 3 runs (12 k-points): from 4.2 min (77 atoms, 8 steps) to 6.6 min (76 atoms, 12 steps) on 16 vCPUs (AMD EPYC), summing to 17 min.", "r²SCAN+rVV10 single point, 7 runs: from 94 s (76 atoms, 12 k-points) to 4.0 min (76 atoms, 12 k-points, spin-polarised) on 16 vCPUs (AMD EPYC), summing to 20 min.", "r²SCAN+rVV10 single point, 2 runs (11 atoms): 16 s (84 k-points) and 27 s (168 k-points) on 4 vCPUs (AMD EPYC).", "Together these used 10 vCPU-hours.", "Its runs, timed or not, include those on the perfect crystal, but not any shared ones behind its element's energy."]}}